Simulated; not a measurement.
{"formula": "RbMgVO4", "space_group": "F-43m", "property": "spin–orbit splittings at the band edges", "method": {"name": "r²SCAN with spin–orbit coupling", "program": "dft", "known_error": "In our tests on 11 semiconductors with no atom heavier than tellurium, r²SCAN's split-off energies were typically 5% under the measured ones (in Carrier and Wei, arXiv:cond-mat/0403409), while its gaps are usually too narrow, and its spin splittings have had only one test against measurement (Sakano et al., arXiv:1205.3005)."}, "notes": ["The bands, and so the gap, were made self-consistent with spin–orbit coupling, with no atom moved.", "The remaining notes are on the crystal's structure and ground state.", "In a chromate or an alkali metal's vanadate, the gap in r²SCAN can be too wide, as four were by 15 to 23% in our tests."], "values": {"r²SCAN_gap_without_the_coupling_eV": 4.09, "r²SCAN_gap_with_the_coupling_eV": 4.09, "valence_top_at": "Γ", "conduction_bottom_at": "X", "valence_spin_splitting_meV": 0, "conduction_spin_splitting_meV": 0, "conduction_spin_splitting_coefficient_α_eV_Å": "under 0.05"}, "structure": {"cell": {"a": 8.326}, "sites": [["Rb", "4a", 0, 0, 0], ["Mg", "4c", 0.25, 0.25, 0.25], ["V", "4b", 0.5, 0.5, 0.5], ["O", "16e", 0.382, 0.382, 0.382]], "relaxed_in": "r²SCAN", "starting_structure": "a calculated one from the Alexandria database"}, "ground_state": {"method": "r²SCAN", "program": "dft", "energy_above_hull_meV_per_atom": 52, "magnetic_order": "none"}, "notes_on_the_results": {"notes": ["Without the coupling, neither edge is a threefold level that lies clear of the other bands, so no split-off energy is given.", "Spins at the valence edge: the band's two branches lie within 1 meV of each other. At Γ the level is fourfold, or nearly, so no one linear coefficient describes it.", "Spins at the conduction edge: the band's two branches lie within 1 meV of each other. Near X they have no splitting that is linear in k, or one with a coefficient under 0.05 eV Å. The fit gives about 0.026, which is too small to be resolved here."]}, "run_times": {"this_property": ["r²SCAN+SOC single point with band energies (7 atoms, 4×4×4 k-mesh, with a search for the band edges over many further k-points): 18 s on 16 vCPUs (Intel Xeon)."]}}